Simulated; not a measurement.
{"series": "Loss of an alkene from NHtBu in M(NHtBu)3, in the gas", "what_changes": "the central atom, M", "about": "These values are gathered from the members' own records, and the series may have further members that aren't given here. A pair of members is compared in the methods that have both. The methods disagree on it if two put it in opposite orders, each by more than any stated margin, and it's otherwise too close to tell if one is within that margin. Signs are counted likewise. A percentage is null where the mean size is within the margin. Agreement between methods doesn't show that they're right.", "quantities": [{"quantity": "the reaction's enthalpy at 298 K, in kJ/mol", "methods_and_checks": ["Single points, in Gaussian bases, on PBE0-D3(BJ) structures, with shared vibrational and spin–orbit terms. CCSD(T) is in a triple-zeta basis, with MP2's correction to quadruple zeta. A member may never have been made. The check that follows covers only the members that are marked as within it. On 16 measured enthalpies of reductive elimination (of H2, CH4, SiH4 or a halogen, mostly from groups 13 and 14), ωB97M-V is off by a mean of 11 kJ/mol (3.7%), and passes the marks that were set beforehand."], "members": [{"member": "Y(NHtBu)3", "ωB97M-V": 63.8, "PBE0-D3(BJ)": 70.9, "r²SCAN-D4": 64.5, "ωB97M(2)": 68.4, "CCSD(T)": 67.0}, {"member": "La(NHtBu)3", "ωB97M-V": 65.7, "PBE0-D3(BJ)": 72.9, "r²SCAN-D4": 66.8, "ωB97M(2)": 70.7, "CCSD(T)": 68.8}, {"member": "B(NHtBu)3", "ωB97M-V": 57.6, "PBE0-D3(BJ)": 62.5, "r²SCAN-D4": 55.4, "ωB97M(2)": 59.5, "CCSD(T)": 57.0}, {"member": "Al(NHtBu)3", "ωB97M-V": 54.4, "PBE0-D3(BJ)": 60.9, "r²SCAN-D4": 53.7, "ωB97M(2)": 57.1, "CCSD(T)": 54.3}, {"member": "Ga(NHtBu)3", "ωB97M-V": 62.0, "PBE0-D3(BJ)": 67.5, "r²SCAN-D4": 60.2, "ωB97M(2)": 64.9, "CCSD(T)": 61.9}, {"member": "In(NHtBu)3", "ωB97M-V": 63.2, "PBE0-D3(BJ)": 68.4, "r²SCAN-D4": 62.2, "ωB97M(2)": 67.0, "CCSD(T)": 64.7}, {"member": "P(NHtBu)3", "ωB97M-V": 66.7, "PBE0-D3(BJ)": 70.8, "r²SCAN-D4": 62.9, "ωB97M(2)": 68.1, "CCSD(T)": 64.6}, {"member": "As(NHtBu)3", "ωB97M-V": 68.8, "PBE0-D3(BJ)": 74.2, "r²SCAN-D4": 66.8, "ωB97M(2)": 72.1, "CCSD(T)": 69.7}, {"member": "Sb(NHtBu)3", "ωB97M-V": 62.4, "PBE0-D3(BJ)": 66.8, "r²SCAN-D4": 58.6, "ωB97M(2)": 65.8, "CCSD(T)": 62.5}, {"member": "Bi(NHtBu)3", "ωB97M-V": 67.0, "PBE0-D3(BJ)": 73.3, "r²SCAN-D4": 65.5, "ωB97M(2)": 71.8}], "agreement": {"margin": 4.0, "all methods": {"on_each_member's_sign": {"agree": 10, "disagree": 0}, "on_each_pair's_order": {"agree": 20, "disagree": 0, "too_close_to_tell": 25}}, "PBE0-D3(BJ) against ωB97M-V": {"on_each_member's_sign": {"agree": 10, "disagree": 0}, "on_each_pair's_order": {"agree": 21, "disagree": 0, "too_close_to_tell": 24}, "mean_difference": 5.66, "mean_absolute_difference_as_percent_of_the_mean_size": 9.0, "mean_absolute_difference_in_changes_between_members_as_percent_of_their_mean_size": 25.4}, "r²SCAN-D4 against ωB97M-V": {"on_each_member's_sign": {"agree": 10, "disagree": 0}, "on_each_pair's_order": {"agree": 21, "disagree": 0, "too_close_to_tell": 24}, "mean_difference": -1.5, "mean_absolute_difference_as_percent_of_the_mean_size": 2.9, "mean_absolute_difference_in_changes_between_members_as_percent_of_their_mean_size": 37.7}, "ωB97M(2) against ωB97M-V": {"on_each_member's_sign": {"agree": 10, "disagree": 0}, "on_each_pair's_order": {"agree": 21, "disagree": 0, "too_close_to_tell": 24}, "mean_difference": 3.38, "mean_absolute_difference_as_percent_of_the_mean_size": 5.4, "mean_absolute_difference_in_changes_between_members_as_percent_of_their_mean_size": 28.3}, "CCSD(T) against ωB97M-V": {"on_each_member's_sign": {"agree": 9, "disagree": 0}, "on_each_pair's_order": {"agree": 17, "disagree": 0, "too_close_to_tell": 19}, "mean_difference": 0.656, "mean_absolute_difference_as_percent_of_the_mean_size": 2.1, "mean_absolute_difference_in_changes_between_members_as_percent_of_their_mean_size": 39.0}}}, {"quantity": "the saddle point's enthalpy over the separate reactants at 298 K, in kJ/mol", "methods_and_checks": ["Single points, in Gaussian bases, on PBE0-D3(BJ) structures, with shared vibrational and spin–orbit terms. CCSD(T) is in a triple-zeta basis, with MP2's correction to quadruple zeta. A member may never have been made. The check that follows covers only the members that are marked as within it. A check on 9 measured activation energies (of β-hydride elimination from alkyls of B, Al and Ga, and of the decay of SiH4, Si2H6 and GeH4) missed its marks, as only 5 gave a saddle in PBE0. With ωB97M-V added for such saddles, 9 of the same cases give one, and ωB97M-V is off by a mean of 10 kJ/mol (6.3%), and most on Si2H6, whose saddle lies under its products. Its changes between like molecules are 83% off, and too few are clear for a verdict."], "members": [{"member": "B(NHtBu)3", "ωB97M-V": 280.9, "PBE0-D3(BJ)": 275.5, "r²SCAN-D4": 272.3, "ωB97M(2)": 283.9, "CCSD(T)": 283.5}, {"member": "Al(NHtBu)3", "ωB97M-V": 273.2, "PBE0-D3(BJ)": 266.1, "r²SCAN-D4": 265.0, "ωB97M(2)": 278.9, "CCSD(T)": 280.3}, {"member": "Ga(NHtBu)3", "ωB97M-V": 270.7, "PBE0-D3(BJ)": 263.4, "r²SCAN-D4": 258.9, "ωB97M(2)": 274.9, "CCSD(T)": 274.3}, {"member": "In(NHtBu)3", "ωB97M-V": 259.7, "PBE0-D3(BJ)": 249.8, "r²SCAN-D4": 244.9, "ωB97M(2)": 263.9, "CCSD(T)": 262.6}, {"member": "P(NHtBu)3", "ωB97M-V": 283.6, "PBE0-D3(BJ)": 275.6, "r²SCAN-D4": 272.6, "ωB97M(2)": 285.8, "CCSD(T)": 285.6}, {"member": "As(NHtBu)3", "ωB97M-V": 278.9, "PBE0-D3(BJ)": 270.8, "r²SCAN-D4": 267.4, "ωB97M(2)": 282.0, "CCSD(T)": 281.8}, {"member": "Sb(NHtBu)3", "ωB97M-V": 271.7, "PBE0-D3(BJ)": 262.2, "r²SCAN-D4": 258.0, "ωB97M(2)": 275.0, "CCSD(T)": 273.7}, {"member": "Bi(NHtBu)3", "ωB97M-V": 270.3, "PBE0-D3(BJ)": 251.1, "r²SCAN-D4": 241.5, "ωB97M(2)": 271.1}], "agreement": {"margin": 4.0, "all methods": {"on_each_member's_sign": {"agree": 8, "disagree": 0}, "on_each_pair's_order": {"agree": 16, "disagree": 0, "too_close_to_tell": 12}}, "PBE0-D3(BJ) against ωB97M-V": {"on_each_member's_sign": {"agree": 8, "disagree": 0}, "on_each_pair's_order": {"agree": 19, "disagree": 0, "too_close_to_tell": 9}, "mean_difference": -9.31, "mean_absolute_difference_as_percent_of_the_mean_size": 3.4, "mean_absolute_difference_in_changes_between_members_as_percent_of_their_mean_size": 47.6}, "r²SCAN-D4 against ωB97M-V": {"on_each_member's_sign": {"agree": 8, "disagree": 0}, "on_each_pair's_order": {"agree": 18, "disagree": 0, "too_close_to_tell": 10}, "mean_difference": -13.5, "mean_absolute_difference_as_percent_of_the_mean_size": 5.0, "mean_absolute_difference_in_changes_between_members_as_percent_of_their_mean_size": 74.5}, "ωB97M(2) against ωB97M-V": {"on_each_member's_sign": {"agree": 8, "disagree": 0}, "on_each_pair's_order": {"agree": 18, "disagree": 0, "too_close_to_tell": 10}, "mean_difference": 3.31, "mean_absolute_difference_as_percent_of_the_mean_size": 1.2, "mean_absolute_difference_in_changes_between_members_as_percent_of_their_mean_size": 19.5}, "CCSD(T) against ωB97M-V": {"on_each_member's_sign": {"agree": 7, "disagree": 0}, "on_each_pair's_order": {"agree": 13, "disagree": 0, "too_close_to_tell": 8}, "mean_difference": 3.3, "mean_absolute_difference_as_percent_of_the_mean_size": 1.2, "mean_absolute_difference_in_changes_between_members_as_percent_of_their_mean_size": 18.9}}}]}